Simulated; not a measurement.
{"series": "Ions by the loss of OH from M(OH)(OEt)2, in the gas", "what_changes": "the central atom, M", "about": "These values are gathered from the members' own records, and the series may have further members that aren't given here. A pair of members is compared in the methods that have both. The methods disagree on it if two put it in opposite orders, each by more than any stated margin, and it's otherwise too close to tell if one is within that margin. Signs are counted likewise. A percentage is null where the mean size is within the margin. Agreement between methods doesn't show that they're right.", "quantities": [{"quantity": "the threshold at 0 K of dissociative attachment, with the electron on what is lost, in eV", "methods_and_checks": ["A threshold is the least energy that an electron has to bring for the parts at rest, with no barrier or resonance calculated, and a negative one means that the step gives out energy. Single points in PySCF, in a triple-zeta basis with diffuse functions (quadruple zeta for CCSD(T)), on ωB97X-D3(BJ) structures, with a shared spin–orbit shift and, unless the value is vertical, zero-point energy. A member may never have been made. Each ion has the lowest form that any start reached. Other isomers weren't searched for, and may lie lower. Thresholds of attachment aren't checked against measurements."], "members": [{"member": "e⁻ + Sc(OH)(OEt)2 → Sc(OEt)2 + OH⁻", "ωB97M-V": 3.69, "PBE0-D3(BJ)": 3.63, "r²SCAN-D4": 3.65, "B2GP-PLYP-D3(BJ)": 3.67, "CCSD(T)": 3.71}, {"member": "e⁻ + Y(OH)(OEt)2 → Y(OEt)2 + OH⁻", "ωB97M-V": 3.61, "PBE0-D3(BJ)": 3.46, "r²SCAN-D4": 3.47, "B2GP-PLYP-D3(BJ)": 3.47, "CCSD(T)": 3.52}, {"member": "e⁻ + La(OH)(OEt)2 → La(OEt)2 + OH⁻", "ωB97M-V": 3.52, "PBE0-D3(BJ)": 3.37, "r²SCAN-D4": 3.35, "B2GP-PLYP-D3(BJ)": 3.35, "CCSD(T)": 3.36}, {"member": "e⁻ + Si(OH)(OEt)2 → Si(OEt)2 + OH⁻", "ωB97M-V": 1.49, "PBE0-D3(BJ)": 1.82, "r²SCAN-D4": 1.94, "B2GP-PLYP-D3(BJ)": 1.64, "CCSD(T)": 1.57}], "agreement": {"margin": 0.05, "all methods": {"on_each_member's_sign": {"agree": 4, "disagree": 0}, "on_each_pair's_order": {"agree": 6, "disagree": 0}}, "PBE0-D3(BJ) against ωB97M-V": {"on_each_member's_sign": {"agree": 4, "disagree": 0}, "on_each_pair's_order": {"agree": 6, "disagree": 0}, "mean_difference": -0.0075, "mean_absolute_difference_as_percent_of_the_mean_size": 5.6, "mean_absolute_difference_in_changes_between_members_as_percent_of_their_mean_size": 22.9}, "r²SCAN-D4 against ωB97M-V": {"on_each_member's_sign": {"agree": 4, "disagree": 0}, "on_each_pair's_order": {"agree": 6, "disagree": 0}, "mean_difference": 0.025, "mean_absolute_difference_as_percent_of_the_mean_size": 6.5, "mean_absolute_difference_in_changes_between_members_as_percent_of_their_mean_size": 29.3}, "B2GP-PLYP-D3(BJ) against ωB97M-V": {"on_each_member's_sign": {"agree": 4, "disagree": 0}, "on_each_pair's_order": {"agree": 6, "disagree": 0}, "mean_difference": -0.045, "mean_absolute_difference_as_percent_of_the_mean_size": 3.9, "mean_absolute_difference_in_changes_between_members_as_percent_of_their_mean_size": 16.1}, "CCSD(T) against ωB97M-V": {"on_each_member's_sign": {"agree": 4, "disagree": 0}, "on_each_pair's_order": {"agree": 6, "disagree": 0}, "mean_difference": -0.0375, "mean_absolute_difference_as_percent_of_the_mean_size": 2.8, "mean_absolute_difference_in_changes_between_members_as_percent_of_their_mean_size": 12.4}}}, {"quantity": "the threshold at 0 K of dissociative ionisation, in eV", "methods_and_checks": ["A threshold is the least energy that an electron has to bring for the parts at rest, with no barrier or resonance calculated, and a negative one means that the step gives out energy. Single points in PySCF, in a triple-zeta basis with diffuse functions (quadruple zeta for CCSD(T)), on ωB97X-D3(BJ) structures, with a shared spin–orbit shift and, unless the value is vertical, zero-point energy. A member may never have been made. Each ion has the lowest form that any start reached. Other isomers weren't searched for, and may lie lower. The check that follows covers only the members that are marked as within it. On 16 measured thresholds of dissociative ionisation (of halomethanes, three hydrides and three carbonyls), ωB97M-V is off by a mean of 0.25 eV (2.1%), which passes the limit of 3% that was set beforehand, as do its trends."], "members": [{"member": "e⁻ + Sc(OH)(OEt)2 → Sc(OEt)2⁺ + OH + 2 e⁻", "ωB97M-V": 10.98, "PBE0-D3(BJ)": 10.81, "r²SCAN-D4": 10.77, "B2GP-PLYP-D3(BJ)": 11.01, "CCSD(T)": 11.14}, {"member": "e⁻ + Y(OH)(OEt)2 → Y(OEt)2⁺ + OH + 2 e⁻", "ωB97M-V": 10.65, "PBE0-D3(BJ)": 10.43, "r²SCAN-D4": 10.43, "B2GP-PLYP-D3(BJ)": 10.61, "CCSD(T)": 10.73}, {"member": "e⁻ + La(OH)(OEt)2 → La(OEt)2⁺ + OH + 2 e⁻", "ωB97M-V": 9.89, "PBE0-D3(BJ)": 9.71, "r²SCAN-D4": 9.7, "B2GP-PLYP-D3(BJ)": 9.84, "CCSD(T)": 9.88}, {"member": "e⁻ + Si(OH)(OEt)2 → Si(OEt)2⁺ + OH + 2 e⁻", "ωB97M-V": 11.57, "PBE0-D3(BJ)": 11.55, "r²SCAN-D4": 11.56, "B2GP-PLYP-D3(BJ)": 11.59, "CCSD(T)": 11.75}], "agreement": {"margin": 0.05, "all methods": {"on_each_member's_sign": {"agree": 4, "disagree": 0}, "on_each_pair's_order": {"agree": 6, "disagree": 0}}, "PBE0-D3(BJ) against ωB97M-V": {"on_each_member's_sign": {"agree": 4, "disagree": 0}, "on_each_pair's_order": {"agree": 6, "disagree": 0}, "mean_difference": -0.147, "mean_absolute_difference_as_percent_of_the_mean_size": 1.4, "mean_absolute_difference_in_changes_between_members_as_percent_of_their_mean_size": 11.4}, "r²SCAN-D4 against ωB97M-V": {"on_each_member's_sign": {"agree": 4, "disagree": 0}, "on_each_pair's_order": {"agree": 6, "disagree": 0}, "mean_difference": -0.158, "mean_absolute_difference_as_percent_of_the_mean_size": 1.5, "mean_absolute_difference_in_changes_between_members_as_percent_of_their_mean_size": 12.1}, "B2GP-PLYP-D3(BJ) against ωB97M-V": {"on_each_member's_sign": {"agree": 4, "disagree": 0}, "on_each_pair's_order": {"agree": 6, "disagree": 0}, "mean_difference": -0.01, "mean_absolute_difference_as_percent_of_the_mean_size": 0.3, "mean_absolute_difference_in_changes_between_members_as_percent_of_their_mean_size": 5.6}, "CCSD(T) against ωB97M-V": {"on_each_member's_sign": {"agree": 4, "disagree": 0}, "on_each_pair's_order": {"agree": 6, "disagree": 0}, "mean_difference": 0.103, "mean_absolute_difference_as_percent_of_the_mean_size": 1.0, "mean_absolute_difference_in_changes_between_members_as_percent_of_their_mean_size": 12.1}}}, {"quantity": "the threshold at 0 K of dissociative attachment, with the electron on what remains, in eV", "methods_and_checks": ["A threshold is the least energy that an electron has to bring for the parts at rest, with no barrier or resonance calculated, and a negative one means that the step gives out energy. Single points in PySCF, in a triple-zeta basis with diffuse functions (quadruple zeta for CCSD(T)), on ωB97X-D3(BJ) structures, with a shared spin–orbit shift and, unless the value is vertical, zero-point energy. A member may never have been made. Each ion has the lowest form that any start reached. Other isomers weren't searched for, and may lie lower. Thresholds of attachment aren't checked against measurements."], "members": [{"member": "e⁻ + Sc(OH)(OEt)2 → Sc(OEt)2⁻ + OH", "ωB97M-V": 4.72, "PBE0-D3(BJ)": 4.64, "r²SCAN-D4": 4.76, "B2GP-PLYP-D3(BJ)": 4.78, "CCSD(T)": 4.66}, {"member": "e⁻ + Y(OH)(OEt)2 → Y(OEt)2⁻ + OH", "ωB97M-V": 4.52, "PBE0-D3(BJ)": 4.34, "r²SCAN-D4": 4.46, "B2GP-PLYP-D3(BJ)": 4.46, "CCSD(T)": 4.35}, {"member": "e⁻ + La(OH)(OEt)2 → La(OEt)2⁻ + OH", "ωB97M-V": 4.6, "PBE0-D3(BJ)": 4.4, "r²SCAN-D4": 4.52, "B2GP-PLYP-D3(BJ)": 4.48, "CCSD(T)": 4.34}, {"member": "e⁻ + Si(OH)(OEt)2 → Si(OEt)2⁻ + OH", "ωB97M-V": 3.5, "PBE0-D3(BJ)": 3.48, "r²SCAN-D4": 3.57, "B2GP-PLYP-D3(BJ)": 3.65, "CCSD(T)": 3.57}], "agreement": {"margin": 0.05, "all methods": {"on_each_member's_sign": {"agree": 4, "disagree": 0}, "on_each_pair's_order": {"agree": 5, "disagree": 0, "too_close_to_tell": 1}}, "PBE0-D3(BJ) against ωB97M-V": {"on_each_member's_sign": {"agree": 4, "disagree": 0}, "on_each_pair's_order": {"agree": 6, "disagree": 0}, "mean_difference": -0.12, "mean_absolute_difference_as_percent_of_the_mean_size": 2.8, "mean_absolute_difference_in_changes_between_members_as_percent_of_their_mean_size": 17.1}, "r²SCAN-D4 against ωB97M-V": {"on_each_member's_sign": {"agree": 4, "disagree": 0}, "on_each_pair's_order": {"agree": 6, "disagree": 0}, "mean_difference": -0.0075, "mean_absolute_difference_as_percent_of_the_mean_size": 1.4, "mean_absolute_difference_in_changes_between_members_as_percent_of_their_mean_size": 14.7}, "B2GP-PLYP-D3(BJ) against ωB97M-V": {"on_each_member's_sign": {"agree": 4, "disagree": 0}, "on_each_pair's_order": {"agree": 5, "disagree": 0, "too_close_to_tell": 1}, "mean_difference": 0.0075, "mean_absolute_difference_as_percent_of_the_mean_size": 2.2, "mean_absolute_difference_in_changes_between_members_as_percent_of_their_mean_size": 24.9}, "CCSD(T) against ωB97M-V": {"on_each_member's_sign": {"agree": 4, "disagree": 0}, "on_each_pair's_order": {"agree": 5, "disagree": 0, "too_close_to_tell": 1}, "mean_difference": -0.105, "mean_absolute_difference_as_percent_of_the_mean_size": 3.2, "mean_absolute_difference_in_changes_between_members_as_percent_of_their_mean_size": 29.4}}}]}